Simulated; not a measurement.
{"formula": "Bi2OF4", "space_group": "C2/c", "property": "spin–orbit splittings at the band edges", "method": {"name": "r²SCAN with spin–orbit coupling", "program": "dft", "known_error": "In our tests on 11 semiconductors with no atom heavier than tellurium, r²SCAN's split-off energies were typically 5% under the measured ones (in Carrier and Wei, arXiv:cond-mat/0403409), while its gaps are usually too narrow, and its spin splittings have had only one test against measurement (Sakano et al., arXiv:1205.3005)."}, "notes": ["The bands, and so the gap, were made self-consistent with spin–orbit coupling, with no atom moved.", "The crystal has an inversion, which with time reversal keeps every level twofold, so no band's spins are split.", "Coordinates of k are in the reciprocal axes of the conventional cell.", "The remaining notes are on the crystal's structure and ground state.", "With spin–orbit coupling a gap in r²SCAN is usually too narrow, so it needn't be nearer the real one than the gap without."], "caution": "The crystal's structure or ground state is in some doubt; see the notes after the results.", "structure": {"cell": {"a": 13.236, "b": 5.98, "c": 5.488, "beta": 115.07}, "sites": [["Bi", "8f", 0.1086, 0.2186, 0.1437], ["O", "4e", 0, 0.9817, 0.25], ["F", "8f", 0.0765, 0.3597, 0.5109], ["F", "8f", 0.2246, -0.013, 1.0075]], "relaxed_in": "r²SCAN", "starting_structure": "a calculated one from the Materials Project"}, "values": {"r²SCAN_gap_without_the_coupling_eV": 4.88, "r²SCAN_gap_with_the_coupling_eV": 4.13, "valence_top_at": "near k = (0.46, 0.5, 0)", "conduction_bottom_at": "near k = (1, 0.35, 0)", "valence_spin_splitting_meV": 0, "valence_spin_splitting_coefficient_α_eV_Å": 0, "conduction_spin_splitting_meV": 0, "conduction_spin_splitting_coefficient_α_eV_Å": 0}, "ground_state": {"method": "r²SCAN", "program": "dft", "energy_above_hull_meV_per_atom": 0, "magnetic_order": "none"}, "notes_on_the_results": {"notes": ["Without the coupling, neither edge is a threefold level that lies clear of the other bands, so no split-off energy is given.", "The remaining notes are on the crystal's structure and ground state.", "The crystal's relaxation moved far from the starting structure.", "Without spin–orbit coupling, a wide gap in r²SCAN of an oxide of Bi is typically within about 10% of the measured edge of absorption."]}, "run_times": {"this_property": ["r²SCAN+SOC single point with band energies (14 atoms, 48 k-points, with a search for the band edges over many further k-points): 15 s on 16 vCPUs (AMD EPYC)."]}}